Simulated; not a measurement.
{"formula": "Sr3Au2Ga3", "space_group": "Cmcm", "property": "plasma frequency and Fermi velocity", "method": {"name": "r²SCAN", "program": "The DFT code and BoltzTraP2 26.3.1", "known_error": "In our tests on 28 metals, its plasma frequencies missed the measured ones by 13% in the median and were mostly too high, most of all in the magnets Fe and FeSn, at 1.7 and 2.6 times the measured."}, "notes": ["BoltzTraP2 interpolated the bands from 620 irreducible k-points. The sums over the Fermi surface are at 300 K, without spin–orbit coupling. The plasma frequency is Drude's, unscreened. All electrons are taken to have one mean free path λ, which isn't calculated. Correlations that make electrons heavier are left out."], "values": {"plasma_frequency_eV": 2.96, "rms_fermi_velocity_1e5_m_per_s": 3.5, "resistivity_times_mean_free_path_1e-16_ohm_m2": 21.6, "lowest_plasma_frequency_eV": 2.0, "highest_plasma_frequency_eV": 3.91, "resistivity_times_mean_free_path_along_best_axis_1e-16_ohm_m2": 13.6, "resistivity_times_mean_free_path_along_worst_axis_1e-16_ohm_m2": 37.3}, "structure": {"cell": {"a": 4.495, "b": 11.662, "c": 16.448}, "sites": [["Sr", "4c", 0, 0.0674, 0.25], ["Sr", "8f", 0, 0.3546, 0.0934], ["Au", "8f", 0, 0.3535, 0.6175], ["Ga", "4c", 0, 0.7776, 0.25], ["Ga", "8f", 0, 0.0739, 0.0531]], "relaxed_in": "r²SCAN", "starting_structure": "a calculated one from the Alexandria database"}, "ground_state": {"method": "r²SCAN", "program": "dft", "energy_above_hull_meV_per_atom": 64, "magnetic_order": "none"}, "notes_on_the_results": {"notes": ["The plasma frequency is 3.91 eV along a, 2.64 along c and 2.00 along b, with a root mean square of 2.96. On their own k-mesh, these sums have 0.73 states per eV and atom at the Fermi level.", "The resistivity times λ is 13.6 × 10⁻¹⁶ Ω m² along a, 25.8 along c and 37.3 along b, with a harmonic mean of 21.6."]}, "run_times": {"this_property": ["r²SCAN single point with band energies, 7 runs (16 atoms, 120 k-points): from 16 s (bands at 50 k-points) to 79 s (bands at 320 k-points) on 16 vCPUs, summing to 5.8 min.", "BoltzTraP2, band interpolation and Boltzmann transport, 4 runs (16 atoms, 10 bands): from 4 s (50 irreducible k-points) to 6 s (620 irreducible k-points) on 4 vCPUs (AMD EPYC), summing to 18 s.", "Together these used 93 vCPU-minutes."]}}